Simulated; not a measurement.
{"subject": "Diffusion of one Ni adatom at a close-packed step of Ta(110)", "series": ["Adatoms at a close-packed step of Ta(110), in which the adatom changes", "Ni adatoms at a close-packed step of metals' bcc (110) faces, in which the substrate's metal changes"], "substrate": "The cell has Ta₈₀ and one adatom, in 11.37 × 12.28 Å at 90°, and is 25.1 Å high. It was cut from the bcc crystal (a = 3.281 Å in PBEsol), with close-packed rows along x, and its lowest 40 atoms are held. The slab is the vicinal (5 4 1) face, whose straight steps have no kinks and lie only four or five rows apart. The clean slab was relaxed in each semilocal method, also from one random shake, which found nothing lower by over 0.02 eV. No other reconstruction was tried, whatever the real face does.", "method": {"PBEsol": "Plane-wave PAW in the DFT code, with a cutoff of 420 eV (the middle of a smooth one), 3 × 3 k-points centred on Γ, Gaussian smearing of 0.15 eV extrapolated to zero, and a dipole correction. Sites and saddles were run without spin, unless a test of each found a lower magnetic state. Each site and saddle is converged to 0.03 eV/Å on DFT's own forces, and each saddle's DFT curvature along its path is negative or nearly zero, unless a doubt says otherwise. Forces had an SCF tolerance of 1e-6 eV an atom, which is looser than the default. Each energy had the default, and the program's search for lower electronic states. In a magnetic slab that search keeps the order of the slab's moments.", "r²SCAN+rVV10": "Converged in the same way at its own lattice constant (+0.4%), with a cutoff of 510 eV. Its points began at PBEsol's, and it had no search of its own for other sites or paths.", "RPBE": "Converged in the same way at its own lattice constant (+1.8%), with a cutoff of 420 eV. PBEsol's points didn't give its barriers, so it had a search of its own, from those paths.", "search": "The learned potential PET-OMat-S v1.0.0, corrected to this case's 41 PBEsol points, proposed the structures. From 26 unlike places it found 4 sites and traced 5 paths between sites, and 1 exchange with one surface atom, of which DFT followed the lowest if it came within about 0.6 eV of the hops. Every energy here is DFT's, but which sites a saddle joins, and the stability of each point in other directions, rest on that corrected potential.", "left_out": "The energies have no zero-point or thermal part, and no spin–orbit coupling. The cell is neutral, and the surface has no defects but those named."}, "known_errors": ["Against 5 measured barriers along steps, r²SCAN+rVV10's median error is 35% (0.27 eV), and against 10 measured Ehrlich–Schwoebel barriers it is 0.15 eV (120% of their mean size), with 0.68 eV the worst. PBEsol's are 39% and 136%, and RPBE's 30% and 98%. Always guessing the median measured value would err by 18% and 0.05 eV (44%), so both miss our marks. It was noticed afterwards that one measured descent probably counts from a trap at the step's brink. Counted so, r²SCAN+rVV10's median error falls to 0.10 eV (85%), which still misses. Real steps have kinks, at which descent can be easier. On flat faces, mostly of metals, r²SCAN+rVV10's barriers have a median error of 26% against 87 measurements, which misses our mark of 20%.", "Against 26 measured adsorption energies of metal atoms, nearly all on metals, r²SCAN+rVV10's median error is 26% (0.53 eV; always guessing the measured median gives 15%), and it binds too strongly in 21. That misses our mark of 10%.", "A harder search from other starts, begun on another potential, was made for 7 random cases of this sort (1 slower one had not ended, and may do worse). It changed none of 27 barriers by over 0.03 eV, and 1 more had a value in only one of the searches. Rearranged structures are only met by chance, and it met one over 0.1 eV below the usual search's lowest in none of those cases.", "In 4 random cases at steps, one more layer with a finer k-mesh and more vacuum changed barriers by a mean of 0.02 eV (4% of their mean size) and at most 0.05 eV, and adsorption energies by a mean of 0.01 eV (1% or less of their mean size) and at most 0.01 eV. It changed one case's Ehrlich–Schwoebel barriers by more, from +0.09 to -0.06 eV by a hop, and from -0.07 to -0.16 by exchange. Wider terraces weren't tried. "], "meanings": "An adsorption energy is from the clean slab and the free atom, and is negative where the atom binds. The terrace's hop runs along the step, between the first and second rows behind the edge's own. A barrier for descending counts from the lowest site at the brink, or from the terrace's if the brink has none. An Ehrlich–Schwoebel barrier is the descent's saddle less that of the terrace's hop. In an exchange the adatom takes the place of an atom of the edge, and pushes it out to the step's foot. Exchange on the terrace and along the foot isn't covered, though on some (100) faces it is the terrace's easier move.", "doubts": ["Some of these results are doubtful; see the notes after them."], "energies_eV": {"barrier for hopping on the terrace": {"PBEsol": 0.52, "r²SCAN+rVV10": 0.515, "RPBE": 0.478}, "barrier for hopping along the step's foot": {"PBEsol": 0.512, "r²SCAN+rVV10": 0.512, "RPBE": 0.457}, "barrier for descending by a hop": {"PBEsol": 1.181, "r²SCAN+rVV10": 1.235, "RPBE": 1.031}, "Ehrlich–Schwoebel barrier, by a hop": {"PBEsol": 0.763, "r²SCAN+rVV10": 0.815, "RPBE": 0.641}, "barrier for descending by exchange": {"PBEsol": 0.801, "r²SCAN+rVV10": 0.748, "RPBE": 0.904}, "Ehrlich–Schwoebel barrier, by exchange": {"PBEsol": 0.383, "r²SCAN+rVV10": 0.327, "RPBE": 0.514}, "energy at the step's foot, from the terrace": {"PBEsol": -0.524, "r²SCAN+rVV10": -0.526, "RPBE": -0.384}, "adsorption energy at the step's foot": {"PBEsol": -6.043, "r²SCAN+rVV10": -5.418, "RPBE": -4.872}}, "agreement_between_methods": ["The barrier for hopping along the step's foot spans 0.055 eV among these 3 methods, or 11% of their mean size.", "The adsorption energy at the step's foot spans 1.171 eV among these 3 methods, or 22% of their mean size.", "Of descent by a hop and descent by exchange, descent by exchange is lower in PBEsol, r²SCAN+rVV10 and RPBE.", "They agree on the sign of each energy that more than one of them gives."], "rates_per_second": {"about": "At 25, 100, 250 and 400 °C, for crossing one copy of that saddle from the site that its barrier counts from, by transition-state theory with no tunnelling or recrossing. Every method takes PBEsol's prefactors, which treat the adatom alone, on a held slab, as a quantum harmonic oscillator. The prefactors haven't been checked against measurements, and an error of 0.1 eV in a barrier changes a rate 49-fold at 25 °C and 5.6-fold at 400 °C.", "hopping on the terrace": {"prefactor": "1.8e12, 1.8e12, 1.8e12, 1.8e12 (from vibrations of 1.8, 4.5 and 6.7 THz at the site, and 4.3 and 7.0 THz across the saddle)", "PBEsol": "2.9e3, 1.7e5, 1.7e7, 2.2e8", "r²SCAN+rVV10": "3.5e3, 1.9e5, 1.9e7, 2.4e8", "RPBE": "1.5e4, 6.2e5, 4.4e7, 4.6e8", "fastest_over_slowest": "5.1, 3.7, 2.5, 2.1"}, "hopping along the step's foot": {"prefactor": "2.9e12, 2.9e12, 2.9e12, 2.9e12 (from vibrations of 2.9, 3.5 and 6.4 THz at the site, and 3.4 and 6.6 THz across the saddle)", "PBEsol": "6.4e3, 3.5e5, 3.4e7, 4.2e8", "r²SCAN+rVV10": "6.4e3, 3.5e5, 3.4e7, 4.2e8", "RPBE": "5.5e4, 1.9e6, 1.1e8, 1.1e9", "fastest_over_slowest": "8.5, 5.5, 3.4, 2.6"}, "descending by a hop": {"prefactor": "2.0e12, 2.0e12, 2.0e12, 2.0e12 (from vibrations of 1.8, 4.4 and 6.7 THz at the site, and 4.0 and 6.7 THz across the saddle)", "PBEsol": "2.2e-8, 2.2e-4, 8.4e0, 2.9e3", "r²SCAN+rVV10": "2.7e-9, 4.2e-5, 2.5e0, 1.1e3", "RPBE": "7.5e-6, 2.4e-2, 2.3e2, 3.8e4", "fastest_over_slowest": "2.8e3, 5.7e2, 92, 34"}, "descending by exchange": {"prefactor": "1.8e12, 1.8e12, 1.8e12, 1.8e12 (assumed to be that for hopping on the terrace, so these rates may be tenfold off or more)", "PBEsol": "5.1e-2, 2.7e1, 3.4e4, 1.8e6", "r²SCAN+rVV10": "4.0e-1, 1.4e2, 1.1e5, 4.4e6", "RPBE": "9.2e-4, 1.1e0, 3.4e3, 3.0e5", "fastest_over_slowest": "4.3e2, 1.3e2, 32, 15"}}, "sites_and_saddles_in_PBEsol": {"terrace site": {"nearest_neighbours_A": "2 Ta at 2.43, 1 Ta at 2.77, 1 Ta at 2.82", "distance_beyond_the_edge's_row_A": -3.89, "height_over_the_edge's_row_A": 1.8, "most_displaced_atom_of_the_slab": "Ta, by 0.09 Å", "adatom's_Bader_charge_e": -0.6, "adatom's_Hirshfeld_moment_muB": 0.0, "change_in_the_work_function_eV": -0.11, "atoms_around_the_adatom_A": "Ni 0.00 0.00 0.00; Ta 1.02 1.04 -1.94; Ta -0.97 -1.70 -1.44; Ta -1.80 0.97 -1.87; Ta 1.85 -1.60 -1.41; Ta 0.03 -0.72 -3.87"}, "saddle on the terrace": {"energy_over_the_terrace_site_eV": 0.52, "nearest_neighbours_A": "1 Ta at 2.36, 1 Ta at 2.37", "distance_beyond_the_edge's_row_A": -3.87, "height_over_the_edge's_row_A": 1.88, "most_displaced_atom_of_the_slab": "Ta, by 0.17 Å", "adatom's_Bader_charge_e": -0.55, "adatom's_Hirshfeld_moment_muB": 0.0, "change_in_the_work_function_eV": -0.11, "adatom's_rough_share_of_the_motion_along_the_path": 0.92, "atoms_around_the_adatom_A": "Ni 0.00 0.00 0.00; Ta 0.48 -1.72 -1.55; Ta -0.49 1.07 -2.06; Ta -2.32 -1.58 -1.45; Ta 2.32 0.97 -1.92; Ta 3.31 -1.65 -1.51; Ta -3.32 1.03 -2.00"}, "site at the brink": {"energy_over_the_terrace_site_eV": 0.102, "nearest_neighbours_A": "1 Ta at 2.40, 1 Ta at 2.43, 1 Ta at 2.76, 1 Ta at 2.80", "distance_beyond_the_edge's_row_A": -1.19, "height_over_the_edge's_row_A": 1.76, "most_displaced_atom_of_the_slab": "Ta, by 0.17 Å", "adatom's_Bader_charge_e": -0.6, "adatom's_Hirshfeld_moment_muB": 0.0, "change_in_the_work_function_eV": -0.05, "atoms_around_the_adatom_A": "Ni 0.00 0.00 0.00; Ta -0.87 -1.65 -1.51; Ta 0.97 1.11 -1.93; Ta 1.93 -1.37 -1.41; Ta -1.86 0.97 -1.85; Ta 0.03 -0.71 -3.87"}, "saddle of the descent by a hop": {"energy_over_the_terrace_site_eV": 1.283, "nearest_neighbours_A": "1 Ta at 2.37, 1 Ta at 2.38", "distance_beyond_the_edge's_row_A": 0.94, "height_over_the_edge's_row_A": 1.63, "most_displaced_atom_of_the_slab": "Ta, by 0.04 Å", "adatom's_Bader_charge_e": -0.48, "adatom's_Hirshfeld_moment_muB": 0.0, "change_in_the_work_function_eV": 0.0, "adatom's_rough_share_of_the_motion_along_the_path": 0.95, "atoms_around_the_adatom_A": "Ni 0.00 0.00 0.00; Ta 1.44 0.63 -1.78; Ta -1.47 0.61 -1.77; Ta 0.35 -1.26 -3.52; Ta 0.36 3.16 -2.17; Ta -0.52 1.40 -4.13"}, "saddle of the descent by exchange": {"energy_over_the_terrace_site_eV": 0.903, "nearest_neighbours_A": "1 Ta at 2.29, 1 Ta at 2.42, 1 Ta at 2.57, 1 Ta at 2.68", "distance_beyond_the_edge's_row_A": -0.78, "height_over_the_edge's_row_A": 0.54, "most_displaced_atom_of_the_slab": "Ta, by 1.47 Å, with its neighbours 1 Ni at 2.29, 1 Ta at 2.57, 1 Ta at 2.64, 1 Ta at 2.85 Å", "adatom's_Bader_charge_e": -0.87, "adatom's_Hirshfeld_moment_muB": 0.0, "change_in_the_work_function_eV": 0.02, "adatom's_rough_share_of_the_motion_along_the_path": 0.61, "atoms_around_the_adatom_A": "Ni 0.00 0.00 0.00; Ta 0.20 -2.28 -0.19; Ta -1.28 1.87 -0.83; Ta 1.73 1.74 -0.77; Ta 0.73 -0.12 -2.57; Ta 2.70 -0.93 -0.37; Ta -2.80 -0.77 -0.44; Ta -2.10 -0.02 -2.79; Ta -1.24 -2.78 -2.26; Ta 1.74 -2.80 -2.26; Ta -0.20 2.59 -3.23"}, "site at the step's foot": {"energy_over_the_terrace_site_eV": -0.524, "nearest_neighbours_A": "1 Ta at 2.36, 1 Ta at 2.62, 1 Ta at 2.64, 1 Ta at 2.70", "distance_beyond_the_edge's_row_A": 2.47, "height_over_the_edge's_row_A": -0.34, "most_displaced_atom_of_the_slab": "Ta, by 0.13 Å", "adatom's_Bader_charge_e": -0.68, "adatom's_Hirshfeld_moment_muB": 0.0, "change_in_the_work_function_eV": 0.02, "atoms_around_the_adatom_A": "Ni 0.00 0.00 0.00; Ta 1.04 0.65 -2.02; Ta -0.79 2.50 -0.07; Ta -0.84 -2.05 -1.44; Ta -1.86 0.62 -1.86; Ta 1.99 2.37 -0.14; Ta 1.99 -1.98 -1.44; Ta 0.07 -1.11 -3.96; Ta 0.07 3.28 -2.50"}, "saddle along the step's foot": {"energy_over_the_terrace_site_eV": -0.011, "nearest_neighbours_A": "1 Ta at 2.32, 1 Ta at 2.58, 1 Ta at 2.60", "distance_beyond_the_edge's_row_A": 2.54, "height_over_the_edge's_row_A": -0.25, "most_displaced_atom_of_the_slab": "Ta, by 0.16 Å", "adatom's_Bader_charge_e": -0.64, "adatom's_Hirshfeld_moment_muB": 0.0, "change_in_the_work_function_eV": 0.03, "adatom's_rough_share_of_the_motion_along_the_path": 0.93, "atoms_around_the_adatom_A": "Ni 0.00 0.00 0.00; Ta -0.46 0.73 -2.16; Ta 0.63 2.50 -0.20; Ta 0.62 -1.98 -1.56; Ta 2.40 0.65 -1.93; Ta -2.19 -1.95 -1.52; Ta -2.18 2.52 -0.22; Ta -3.29 0.68 -2.01"}}, "clean_surface": {"work_function_eV": {"PBEsol": 4.48, "r²SCAN+rVV10": 4.53, "RPBE": 4.24}, "largest_Hirshfeld_moment_of_an_atom_muB": {"PBEsol": 0.0, "r²SCAN+rVV10": 0.38, "RPBE": 0.0}}, "free_atom": {"moment_muB": {"PBEsol": 2.0, "r²SCAN+rVV10": 2.0, "RPBE": 2.0}}, "notes_on_the_results": {"doubts": ["For the terrace site, saddle on the terrace and saddle of the descent by exchange, the program warned in r²SCAN+rVV10 that it couldn't confirm the electronic state as the lowest.", "The clean slab is magnetic in r²SCAN+rVV10 (up to 0.38 μB on an atom), but not in PBEsol and RPBE. That magnetism may be an error of the functional, which its values then carry."]}, "run_times": ["r²SCAN+rVV10 relaxation of a bulk metal in the DFT code (1 atoms): 12 s on 8 vCPUs (AMD EPYC).", "r²SCAN+rVV10 relaxation of a clean slab (80 atoms): 391 s on one H100.", "PBEsol relaxation of a bulk metal in the DFT code (1 atoms): 8 s on 8 vCPUs (AMD EPYC).", "PBEsol relaxation of a clean slab, 2 runs (80 atoms): 20 to 40 s each on one H100.", "search for sites and paths on the learned potential PET-OMat-S v1.0.0 (81 atoms): 130 s on 8 vCPUs (Intel Xeon).", "PBEsol single points that steer the search in the DFT code, 6 runs (81 atoms): 14 to 30 s each on one H100.", "search for sites and paths on the learned potential PET-OMat-S v1.0.0, corrected to the DFT points so far, 7 runs (81 atoms): 142 to 689 s each on 8 vCPUs (AMD EPYC, Intel Xeon).", "PBEsol points that settle a minimum, and its search for lower states, in the DFT code, 3 runs (81 atoms): 47 to 57 s each on one H100.", "PBEsol points that settle a saddle, and its search for lower states, in the DFT code, 5 runs (81 atoms): 53 to 149 s each on one H100.", "PBEsol single point of a clean slab, with the search for lower states, in the DFT code (80 atoms): 34 s on one H100.", "PBEsol states of a free atom in the DFT code (1 atoms): 58 s on 8 vCPUs (AMD EPYC).", "PBEsol single points for the adatom's vibrations in the DFT code, 6 runs (81 atoms): 30 to 42 s each on one H100.", "r²SCAN+rVV10 single point of a clean slab, with the search for lower states, in the DFT code (80 atoms): 223 s on one H100.", "r²SCAN+rVV10 states of a free atom in the DFT code (1 atoms): 150 s on 8 vCPUs (AMD EPYC).", "r²SCAN+rVV10 points that settle a minimum, and its search for lower states, in the DFT code, 3 runs (81 atoms): 243 to 305 s each on one H100.", "r²SCAN+rVV10 points that settle a saddle, and its search for lower states, in the DFT code, 4 runs (81 atoms): 256 to 384 s each on one H100.", "RPBE relaxation of a bulk metal in the DFT code (1 atoms): 9 s on 8 vCPUs (AMD EPYC).", "RPBE relaxation of a clean slab, 2 runs (80 atoms): 24 to 44 s each on one H100.", "RPBE single point of a clean slab, with the search for lower states, in the DFT code (80 atoms): 39 s on one H100.", "RPBE states of a free atom in the DFT code (1 atoms): 18 s on 8 vCPUs (AMD EPYC).", "RPBE points that settle a minimum, and its search for lower states, in the DFT code, 3 runs (81 atoms): 50 to 63 s each on one H100.", "RPBE points that settle a saddle, and its search for lower states, in the DFT code, 5 runs (81 atoms): 43 to 168 s each on one H100.", "RPBE single points that steer the search in the DFT code, 2 runs (81 atoms): 13 to 25 s each on one H100."]}